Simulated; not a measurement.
{"formula": "Sc8MgZr2", "space_group": "C2/m", "property": "orbital make-up of the electronic states", "method": {"name": "r²SCAN, with Löwdin's projections of the states", "program": "our DFT code", "known_error": "In our tests on 61 crystals, our DFT code and VASP agreed within 0.05 eV on a centre and 1 point on a share nine times in ten, but another choice of orbitals often changes a share by 10 to 60% of itself, and typically moves a centre by 0.1 eV, or by 0.3 for an early metal's d and 0.7 for a metal's p."}, "notes": ["Our DFT code projects the states on free atoms' orbitals, made orthogonal by Löwdin's method, and our own script averages over energy, so counts and shares are approximate.", "A shell's centre is the mean energy of the middle 80% of its filled states, over all its element's atoms, and its marks are the means around their 10% and 90% points. Its count includes its share of the bonds, so a formally empty shell has one too.", "Energies are from the Fermi level, and states are counted down to −17 eV. A shell may have gaps between its marks, so its centre is a mean and needn't be a level. Weight in a distant band can pull a mark far out, and the centre too.", "Densities of states are of both spins, and are converged to about 5%, except beside narrow peaks and in dips. Those at the Fermi level are averaged over about 0.1 eV, so beside a steep edge they take in its tail.", "The rest of the states lies in shells that aren't named, such as most elements' outer s, or in no orbital, as between the atoms. Most metals' empty p shells aren't projected on, so their neighbours' counts and shares take in part of that weight.", "The d shell of Sc is wide enough to take in part of the neighbours' states, so its weight in the filled states and at the Fermi level can be too high.", "The remaining notes are on the crystal's structure and ground state.", "r²SCAN can give a metal moments that are too large, or that the real one lacks, and can choose the wrong order."], "caution": "The crystal's structure or ground state is in some doubt; see the notes after the results.", "values": {"filled_shells": {"Sc 3d": {"electrons_per_atom": 1.8, "centre_eV": -0.94, "lower_mark_eV": -2.2, "upper_mark_eV": -0.2}, "Zr 4d": {"electrons_per_atom": 3.3, "centre_eV": -1.08, "lower_mark_eV": -2.1, "upper_mark_eV": -0.3}}, "states_at_the_fermi_level_per_eV_per_atom": 1.1, "mean_states_per_eV_per_atom_in_ranges_from_the_fermi_level": {"−1.5 to 0 eV": 1.16, "−0.3 to 0 eV": 1.2, "0 to 0.3 eV": 1.23, "0 to 1.5 eV": 1.45}, "shares_at_the_fermi_level_percent": {"Sc 3d": 68, "Zr 4d": 15, "the rest": 18}, "states_at_the_fermi_level_per_eV_per_atom_of_its_element": {"Sc 3d": 1.03, "Zr 4d": 0.88}}, "structure": {"cell": {"a": 16.822, "b": 4.525, "c": 7.339, "beta": 105.39}, "sites": [["Sc", "4i", 0.0957, 0, 0.4539], ["Sc", "4i", 0.1842, 0, 0.9098], ["Sc", "4i", 0.3581, 0, 0.8098], ["Sc", "4i", 0.4535, 0, 0.2801], ["Mg", "2a", 0, 0, 0], ["Zr", "4i", 0.2757, 0, 0.371]], "relaxed_in": "r²SCAN", "starting_structure": "a calculated one from the Alexandria database"}, "ground_state": {"method": "r²SCAN", "program": "our DFT code", "energy_above_hull_meV_per_atom": 58, "magnetic_order": "antiferromagnetic"}, "notes_on_the_results": {"notes": ["Within 1.5 eV of the Fermi level the density of states, per eV and atom and averaged over about 0.1 eV, is highest (1.68) at +0.80 eV. Within 1.5 eV of the Fermi level it is lowest (0.77) at the lower end of that range.", "The remaining notes are on the crystal's structure and ground state.", "In its magnetic order, a distortion shifts atoms by up to 0.01 Å, which is averaged out in the structure that is given."]}, "run_times": {"this_property": ["Our DFT code, r²SCAN single point with density of states (22 atoms, 5×5×5 k-mesh, 648-point k-mesh for the density of states, spin-polarised): 6.7 min on 16 vCPUs (AMD EPYC)."]}}